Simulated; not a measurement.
{"formula": "NaI", "space_group": "Fm-3m", "property": "the elastic constants, and the bulk, shear and Young's moduli", "method": {"name": "small strains, starting from the crystal as relaxed in revTPSS", "program": "VASP 6.6.1", "run_in": "revTPSS", "as_run": ["VASP strained the relaxed crystal, in revTPSS."], "in_general": "The cell is strained slightly along each independent direction, its atoms are relaxed, and the elastic constants are read from the stresses, in the ground state's own method and magnetic order. The moduli are Hill's means for a dense polycrystal at 0 K. They say how a perfect crystal gives at first, and nothing of when it yields or breaks. Our DFT code, VASP or ABINIT gives the forces and stresses, and our own scripts fit the constants to them. Outside our DFT code they also relax the atoms, and they correct VASP's stress for its cutoff."}, "notes": ["VASP strained the relaxed crystal, in revTPSS."], "values": {"bulk_modulus_in_GPa": 15, "shear_modulus_in_GPa": 9, "Young's_modulus_in_GPa": 23}, "structure": {"cell": {"a": 6.498}, "sites": [["Na", "4a", 0, 0, 0], ["I", "4b", 0.5, 0.5, 0.5]], "relaxed_in": "revTPSS", "starting_structure": "a measured one from the Crystallography Open Database"}, "notes_on_the_results": {"notes": ["Elastic constants in GPa (atoms relaxed under strains of about 1%): C₁₁ = 32.4, C₁₂ = 6.4, C₄₄ = 7.1.", "A polycrystal, by Hill's mean: bulk modulus 15.0 GPa, shear modulus 9.1 GPa, Young's modulus 22.7 GPa, Poisson's ratio 0.25."]}, "run_times": {"this_calculation": ["The learned potential PET-OMat, finite-difference Hessian to precondition DFT's relaxation, 2 runs (2 atoms): 1 s each on 4 vCPUs (AMD EPYC).", "VASP, revTPSS relaxation in a fixed cell for the elastic constants, 2 runs (2 atoms, 7×7×7 k-mesh, 1 step): 40 to 44 s each on 4 vCPUs (Intel Xeon).", "Together these used 5.7 vCPU-minutes."]}}